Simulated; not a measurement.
{"formula": "CaHg3F8", "space_group": "Pm-3m", "property": "refractive index and optical absorption", "method": {"name": "r²SCAN with spin–orbit coupling, by independent particles, with the shift that would give HSE06's gap without the coupling, and without excitons, local fields or phonons", "program": "dft", "known_error": "In our tests it missed 15 measured gaps of compounds of Tl, Pb or Bi by 0.4 eV on average, mostly too low, and eight refractive indices were 4% too high."}, "notes": ["Each transition is smeared by 0.1 eV, which limits how well an onset is placed.", "The onsets share the error of HSE06's gap. In our tests on 150 semiconductors to which it gave 1 to 4 eV, HSE06 missed the measured gap by 0.3 eV on average, and was up to about 1 eV too narrow in ionic ones.", "The remaining notes are on the crystal's structure and ground state.", "The gap of a halide in r²SCAN is typically 25 to 35% too narrow, by our tests.", "With spin–orbit coupling a gap in r²SCAN is usually too narrow, so it needn't be nearer the real one than the gap without."], "structure": {"cell": {"a": 5.524}, "sites": [["Ca", "1a", 0, 0, 0], ["Hg", "3c", 0, 0.5, 0.5], ["F", "8g", 0.2466, 0.2466, 0.2466]], "relaxed_in": "r²SCAN", "starting_structure": "a calculated one from the Alexandria database"}, "values": {"refractive_index_at_long_wavelengths": 1.69, "electronic_permittivity": 2.87, "refractive_index_at_589_nm": 1.72, "abbe_number": 38, "onset_of_direct_absorption_at_1_per_μm_eV": 4.51, "onset_above_band_gap_eV": 1.14, "onset_of_direct_absorption_at_10_per_μm_eV": 5.2, "direct_absorption_at_589_nm_per_μm": 0, "efficiency_of_an_ideal_solar_cell_0.5_μm_thick_by_direct_absorption_percent": 0.1}, "ground_state": {"method": "r²SCAN", "program": "dft", "energy_above_hull_meV_per_atom": 0, "magnetic_order": "none"}, "notes_on_the_results": {"notes": ["Every transition is moved up by 1.37 eV, which without the coupling would make the least direct gap 3.71 eV, as in HSE06. The coupling narrows r²SCAN's least direct gap by 0.34 eV, to 2.00 eV, which the shift makes 3.37 eV. It narrows r²SCAN's band gap by 0.34 eV, and the same change turns the 3.71 eV in HSE06 into 3.37 eV.", "Direct absorption that is under 1 per μm, but can still matter in a thick piece, begins at the least direct gap of 3.37 eV.", "Up to 10 eV, the mean ε₂, smoothed by 0.1 eV, has peaks of 1.7 at 6.9 eV and 2.1 at 8.7 eV.", "Without the coupling, by the same functional and shift, absorption would reach 1 per μm at 4.65 eV, which is 0.94 eV above its band gap of 3.71 eV; the index at 589 nm would be 1.71; the Abbe number would be 38.5; a film's efficiency would be 0.0%."]}, "run_times": {"this_property": ["r²SCAN single point, 2 runs (12 atoms): 4 s (54 k-points) and 7 s (256 k-points) on 4 vCPUs.", "HSE06 single point with band energies (12 atoms, 54 k-points, bands at 3 k-points): 24 s on 16 vCPUs (Intel Xeon).", "r²SCAN+SOC single point with band energies (12 atoms, 54 k-points, with a search for the band edges over many further k-points): 5 s on 16 vCPUs (AMD EPYC).", "r²SCAN+SOC single point with independent-particle optics (12 atoms, 5×5×5 k-mesh, 30×30×30 k-mesh for the optics, 210 bands): 6.8 min on 16 vCPUs (AMD EPYC).", "r²SCAN single point with independent-particle optics (12 atoms, 5×5×5 k-mesh, 30×30×30 k-mesh for the optics, 105 bands): 97 s on 16 vCPUs (Intel Xeon).", "r²SCAN single point with independent-particle optics (12 atoms, 5×5×5 k-mesh, 105 bands, k·p interpolation between the k-points): 24 s on 4 vCPUs (Intel Xeon).", "Together these used 2.4 vCPU-hours."]}}